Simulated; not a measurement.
{"formula": "Sc4SbN2S", "space_group": "P-6m2", "property": "plasma frequency and Fermi velocity", "method": {"name": "r²SCAN", "program": "The DFT code and BoltzTraP2 26.3.1", "known_error": "In our tests on 28 metals, its plasma frequencies missed the measured ones by 13% in the median and were mostly too high, most of all in the magnets Fe and FeSn, at 1.7 and 2.6 times the measured."}, "notes": ["BoltzTraP2 interpolated the bands from 132 irreducible k-points. The sums over the Fermi surface are at 300 K, without spin–orbit coupling. The plasma frequency is Drude's, unscreened. All electrons are taken to have one mean free path λ, which isn't calculated. Correlations that make electrons heavier are left out."], "structure": {"cell": {"a": 3.354, "c": 12.82}, "sites": [["Sc", "2g", 0, 0, 0.3638], ["Sc", "2h", "1/3", "2/3", 0.1804], ["Sb", "1a", 0, 0, 0], ["N", "2i", "2/3", "1/3", 0.2709], ["S", "1d", "1/3", "2/3", 0.5]], "relaxed_in": "r²SCAN", "starting_structure": "a calculated one from the Open Quantum Materials Database"}, "values": {"plasma_frequency_eV": 3.83, "rms_fermi_velocity_1e5_m_per_s": 4.0, "resistivity_times_mean_free_path_1e-16_ohm_m2": 14.6, "lowest_plasma_frequency_eV": 1.76, "highest_plasma_frequency_eV": 4.52, "resistivity_times_mean_free_path_along_best_axis_1e-16_ohm_m2": 10.8, "resistivity_times_mean_free_path_along_worst_axis_1e-16_ohm_m2": 47.7}, "ground_state": {"method": "r²SCAN", "program": "dft", "energy_above_hull_meV_per_atom": 142, "magnetic_order": "none"}, "notes_on_the_results": {"notes": ["The plasma frequency is 4.52 eV in the ab plane and 1.76 along c, with a root mean square of 3.83. On their own k-mesh, these sums have 0.55 states per eV and atom at the Fermi level.", "The resistivity times λ is 10.8 × 10⁻¹⁶ Ω m² in the ab plane and 47.7 along c, with a harmonic mean of 14.6."]}, "run_times": {"this_property": ["r²SCAN single point with band energies, 2 runs (8 atoms, 432 k-points): 21 s (bands at 72 k-points) and 28 s (bands at 132 k-points) on 4 vCPUs (Intel Xeon).", "r²SCAN single point with band energies (8 atoms, 432 k-points, bands at 320 k-points): 22 s on 16 vCPUs (Intel Xeon).", "BoltzTraP2, band interpolation and Boltzmann transport, 2 runs (8 atoms, 5 bands): 5 s (72 irreducible k-points) and 5 s (132 irreducible k-points) on 4 vCPUs (AMD EPYC).", "Together these used 9.8 vCPU-minutes."]}}